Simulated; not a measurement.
{"formula": "BaB2S4", "space_group": "Cc", "property": "vacancy", "of": {"defect": "B vacancy", "site": ["B", "4a", 0.312, 0.1331, 0.5866], "charge": 0}, "method": {"name": "r²SCAN supercell, relaxed in a fixed cell", "program": "dft", "known_error": "In 25 pure metals the vacancy's energy was 0.3 eV from the measured one on average and up to 1.1 eV off, and five vacancies other than O's in compounds with a gap were 0.2 to 1.1 eV too low; no alloy or metallic compound was checked, and of magnetic compounds only two oxides, whose O vacancies were 0.3 and 0.9 eV too high."}, "notes": ["It is in a supercell of 70 atoms that repeats every 11.2 Å.", "In the compound the chemical potential of B is at most its element's, and wherever it is lower, the vacancy costs less by as much.", "Only the neutral defect was calculated, though in a crystal with a gap a charged one may cost less.", "An element's sites are numbered in the order in which the structure lists them.", "The remaining notes are on the crystal's structure and ground state.", "The gap in r²SCAN is typically 20 to 30% too narrow, by our tests."], "values": {"formation_energy_with_its_atom_put_in_its_element_eV": 3.08, "the_same_with_no_atom_moved_eV": 4.74, "element_as": "α-rhombohedral B (space group R-3m)", "change_of_net_moment_muB": 1.0}, "structure": {"cell": {"a": 6.744, "b": 15.818, "c": 6.059, "beta": 110.32}, "sites": [["Ba", "4a", 0, 0.1539, 0], ["B", "4a", 0.0714, 0.481, 0.9009], ["B", "4a", 0.312, 0.1331, 0.5866], ["S", "4a", 0.1202, 0.2154, 0.5373], ["S", "4a", 0.2484, 0.4875, 0.7144], ["S", "4a", 0.3165, 0.0497, 0.7935], ["S", "4a", 0.4771, 0.1351, 0.4037]], "relaxed_in": "r²SCAN", "starting_structure": "a measured one from the Crystallography Open Database"}, "ground_state": {"method": "r²SCAN", "program": "dft", "energy_above_hull_meV_per_atom": 0, "magnetic_order": "none"}, "notes_on_the_results": {"notes": ["Of the sites that DFT relaxed, the cheapest is B2.", "Relaxing moves the nearest atoms: 3 S by between 0.87 Å inwards and 0.21 Å outwards. The distances that shorten by 0.4 Å or more, to under 3.6 Å, are 1 S–S from 3.07 to 2.08 Å and 1 B–S from 4.62 to 3.39 Å.", "The crystal's gap in r²SCAN is 3.03 eV, and the vacancy leaves 2.0 electrons in it, about 0.5 eV above the valence band, and 1.0 empty states in it, about 1.7 eV above the valence band. Further filled levels lie up to about 0.2 eV above the valence band.", "A learned potential (PET-OMat) gave DFT its first guesses. It also pushed the atoms around this vacancy to look for other minima, and the lowest that it reached in that way led DFT to a higher form. 14 further starting structures for DFT had a new bond between two of the vacancy's anions, or one anion moved into the empty site. Those gave no clearly lower form. Also relaxed: B2 from the undistorted crystal, 0.03 eV higher (its largest move is S's 0.99 Å, its shortest new contact is S–S at 2.06 Å and its highest filled level lies about 1.0 eV above the valence band); B1 from a starting structure with an anion in the empty site, 0.06 eV higher (its largest move is S's 0.84 Å, its shortest new contact is S–S at 2.10 Å and its highest filled level lies about 0.5 eV above the valence band); B2 from a starting structure with bonded anions, 0.11 eV higher (its largest move is S's 1.31 Å, its shortest new contact is S–S at 2.05 Å and its highest filled level lies about 0.9 eV above the valence band); B1 from its first guess, 0.14 eV higher; B1 from a pushed guess, 0.51 eV higher; B2 from a pushed guess, 0.51 eV higher; B1 from a starting structure with an anion in the empty site, 0.78 eV higher; B1 from a starting structure with bonded anions, 1.08 eV higher; B1 from a starting structure with bonded anions, 1.14 eV higher; B1 from a starting structure with an anion in the empty site, 1.18 eV higher; B1 from a starting structure with bonded anions, 1.47 eV higher."]}, "run_times": {"this_property": ["The learned potential PET-OMat, relaxations of a supercell with a vacancy (69 atoms, 2 defect positions): 70 s on 16 vCPUs (AMD EPYC).", "r²SCAN relaxation in a fixed cell, 41 runs (9 k-points): from 29 s (70 atoms, 6 steps) to 1.7 min (69 atoms, spin-polarised, 10 steps) on 16 vCPUs (AMD EPYC), summing to 44 min.", "r²SCAN single point, 44 runs (69 atoms, spin-polarised): from 27 s to 1.8 min (both of those: 9 k-points) on 16 vCPUs (AMD EPYC), summing to 30 min.", "r²SCAN single point, 2 runs (14 atoms): 11 s (45 k-points) and 16 s (60 k-points) on 4 vCPUs (AMD EPYC).", "Together these used 20 vCPU-hours.", "Its runs, timed or not, include those on the perfect crystal, but not any shared ones behind its element's energy."]}}